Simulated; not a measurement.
{"formula": "ScNbO4", "space_group": "Pnc2", "property": "Seebeck coefficient against doping and temperature", "of": {"carriers": "holes"}, "method": {"name": "Boltzmann equation at a constant relaxation time, on HSE06's bands with spin–orbit coupling, as our own script fitted them to its levels and r²SCAN's", "program": "The DFT code and BoltzTraP2 26.3.1", "known_error": "In our only tests with gaps over 1 eV in r²SCAN, on three oxides and TiCoSb, whose gaps reach 2.2 eV, it fell short of all 14 measured coefficients, typically by a third."}, "notes": ["BoltzTraP2 interpolated the bands from 206 k-points that symmetry leaves distinct, and misses further points near the edges by about 1 meV.", "Each mass is that of one parabolic band with as many holes and the same conductivity or Seebeck coefficient.", "The values without an axis are for grains of all orientations side by side.", "While one sign of carrier conducts, the coefficient depends on how the relaxation time changes with energy, and not on its length. The second set of values has scattering in proportion to the density of states, which in doped crystals missed measurements by more, nearly always falling short, and sometimes had the wrong sign.", "Doping only moves the Fermi level in the static crystal's bands, which is crude at 10²¹ per cm³. Phonon drag and polarons are left out, and whether the crystal can be so doped or so heated isn't calculated.", "The remaining notes are on the crystal's structure and ground state.", "In a wide-gap oxide of Ti, V, Nb, Ta, Mo or W, the gap in r²SCAN is typically 0 to 15% below the measured edge of absorption, by our tests."], "caution": "Some of these results are doubtful; see the notes after them.", "values": {"net_doping_per_cm3": [1e+18, 1e+19, 1e+20, 1e+21], "seebeck_coefficient_microvolt_per_K": {"300 K": [767, 569, 371, 179], "600 K": [842, 643, 445, 249], "900 K": [879, 680, 482, 284]}, "seebeck_coefficient_with_scattering_by_density_of_states_microvolt_per_K": {"300 K": [728, 530, 334, 151], "600 K": [808, 610, 412, 217], "900 K": [852, 654, 456, 260]}, "seebeck_coefficient_by_axis_microvolt_per_K": {"a": {"300 K": [766, 568, 372, 197], "600 K": [903, 705, 507, 314], "900 K": [931, 733, 534, 335]}, "b": {"300 K": [810, 612, 414, 216], "600 K": [864, 666, 467, 267], "900 K": [890, 692, 493, 294]}, "c": {"300 K": [756, 558, 360, 166], "600 K": [819, 621, 423, 226], "900 K": [856, 658, 460, 262]}}, "conductivity_over_relaxation_time_1e18_per_ohm_m_s": {"300 K": [0.0054, 0.054, 0.54, 5.2], "600 K": [0.0048, 0.048, 0.48, 4.7], "900 K": [0.0043, 0.043, 0.43, 4.2]}, "conductivity_over_relaxation_time_by_axis_1e18_per_ohm_m_s": {"a": {"300 K": [0.0017, 0.017, 0.16, 1.5], "600 K": [0.002, 0.02, 0.2, 2.0], "900 K": [0.0023, 0.023, 0.23, 2.4]}, "b": {"300 K": [0.003, 0.03, 0.3, 3.3], "600 K": [0.0035, 0.035, 0.35, 3.6], "900 K": [0.0034, 0.034, 0.34, 3.3]}, "c": {"300 K": [0.012, 0.12, 1.1, 11], "600 K": [0.0089, 0.089, 0.89, 8.4], "900 K": [0.0071, 0.071, 0.71, 6.8]}}, "fermi_level_below_the_valence_band_top_eV": {"300 K": [-0.17, -0.11, -0.05, 0.02], "600 K": [-0.39, -0.27, -0.15, -0.02], "900 K": [-0.63, -0.45, -0.27, -0.09]}, "conductivity_mass_in_electron_masses": {"300 K": [5.2, 5.2, 5.2, 5.4], "600 K": [5.9, 5.9, 5.9, 6.0], "900 K": [6.6, 6.6, 6.6, 6.7]}, "seebeck_mass_in_electron_masses": {"300 K": [8.3, 8.3, 8.3, 8.0], "600 K": [7.4, 7.4, 7.4, 7.3], "900 K": [6.6, 6.6, 6.6, 6.5]}, "highest_power_factor_over_relaxation_time_1e10_W_per_m_K2_s": {"300 K": 17, "600 K": 29, "900 K": 34}, "doping_at_that_power_factor_per_cm3": {"300 K": 1e+21, "600 K": 1e+21, "900 K": 1e+21}, "seebeck_coefficient_at_that_power_factor_microvolt_per_K": {"300 K": 179, "600 K": 249, "900 K": 284}, "gap_of_these_bands_eV": 4.91}, "structure": {"cell": {"a": 5.104, "b": 4.813, "c": 5.705}, "sites": [["Sc", "2a", 0, 0, 0], ["Nb", "2b", 0.5, 0, 0.3667], ["O", "4c", 0.189, 0.2115, 0.2853], ["O", "4c", 0.337, 0.7397, 0.5658]], "relaxed_in": "r²SCAN", "starting_structure": "a calculated one from the Alexandria database"}, "ground_state": {"method": "r²SCAN", "program": "dft", "energy_above_hull_meV_per_atom": 14, "magnetic_order": "none"}, "notes_on_the_results": {"notes": ["The holes are so heavy that they may hop rather than move in bands, which the calculation assumes.", "The bands are r²SCAN's, corrected by a fit to HSE06's own levels at 43 k-points. Near the edges the fit misses a point that is left out of it by about 6 meV, on average.", "The bands have a gap of 4.91 eV, against a gap of 3.82 eV in r²SCAN with spin–orbit coupling.", "Within 0.3 eV of their top, the valence bands have maxima at Γ (one valley), at Γ (one valley, 0.04 eV lower), at the zone-boundary point k = (0, 0.5, 0) (one valley, 0.12 eV lower), at Γ (one valley, 0.15 eV lower) and further off at other points. Here k is in the reciprocal axes of the conventional cell. Valleys with a barrier of under 15 meV between them count as one.", "The highest power factor is sought among the dopings of 10¹⁷ to 10²¹ per cm³ that give the coefficient the carriers' own sign, and leave the Fermi level within 0.5 eV of the gap. At 300, 600 and 900 K it is still rising at one of those limits.", "The remaining notes are on the crystal's structure and ground state.", "The crystal lies 14 meV per atom above another structure of this formula, one from the Materials Project in space group P2/c."]}, "run_times": {"this_property": ["r²SCAN+SOC single point with band energies, 5 runs (12 atoms, 72 k-points): from 9 s (bands at 12 k-points) to 27 s (bands at 84 k-points) on 16 vCPUs (AMD EPYC), summing to 82 s.", "Gaussian-process model of a hybrid's correction to the bands, 3 runs: 2 to 3 s each on 4 vCPUs (AMD EPYC), summing to 7 s.", "HSE06+SOC single point with band energies, 2 runs (12 atoms, 36 k-points, light settings): 69 s (bands at 13 k-points) and 1.8 min (bands at 18 k-points) on 16 vCPUs (AMD EPYC).", "BoltzTraP2, band interpolation and Boltzmann transport (12 atoms, 28 bands, 206 irreducible k-points): 7 s on 4 vCPUs (AMD EPYC).", "BoltzTraP2, band interpolation and search for valleys (12 atoms, 28 bands, 206 irreducible k-points): 3 s on 4 vCPUs (AMD EPYC).", "Together these used 70 vCPU-minutes."]}}